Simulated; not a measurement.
{"formula": "HfAl8", "space_group": "I4/mmm", "property": "optical response and colour of a metal", "method": {"name": "r²SCAN", "program": "dft", "known_error": "In our tests on 21 metals, its reflectance near 633 nm missed the measured one by 4 percentage points in the median, but by 19 to 28 in copper, TiN and AuAl₂, and in an earlier test by 38 in VN."}, "notes": ["The spectrum is that of independent particles, without local fields or spin–orbit coupling. The free electrons' damping isn't calculated, but taken as 0.1 eV. The transitions between bands are smeared by 0.1 eV, and their lifetimes, which would smooth peaks and dips, are left out.", "A reflectance is a flat surface's at normal incidence, and the colour is that of its mirror reflection in daylight. They and ε are means over polarisations. The film is free-standing and has that mean ε, and the sunlight is AM1.5G. The sphere is far smaller than the wavelength, and a value for a range is a mean over photon energy.", "The lowest plasmon is taken as the first energy at which ε₁ rises through zero with an ε₂ under 2, or under 5 if that zero is sharp. The strongest peak of energy loss can lie far higher. Over 8 eV ε₁ often grazes zero, so the plasmon can be many eV wide, and another zero could have counted. Its energy hasn't been tested against measurement."], "values": {"unscreened_plasma_energy_of_free_electrons_eV": 5.79, "least_unscreened_plasma_energy_over_polarisations_eV": 5.33, "polarisation_of_plasmon_and_onset": "across c", "lowest_plasmon_eV": 16.36, "interband_onset_eV": null, "reflectance_percent": {"450 nm": 76, "550 nm": 76, "633 nm": 75, "650 nm": 75}, "permittivity_at_633_nm": {"ε1": -24, "ε2": 37}, "interband_ε2": {"0.5 eV": 199, "0.75 eV": 132, "1 eV": 99, "1.25 eV": 70, "1.5 eV": 49, "2 eV": 36, "3 eV": 18, "5 eV": 4.7}, "plasmonic_quality_−ε1/ε2_at_633_nm": 0.65, "colour_CIELAB": {"L*": 90, "a*": 0, "b*": 0, "C*": 0}, "sunlight_absorbed_by_an_opaque_piece_percent": 21, "daylight_through_a_10_nm_film_percent": 10, "width_of_hyperbolic_range_eV": 0.0, "absorption_of_a_small_sphere_in_water_um2_per_um3": {"400 to 700 nm": 6.7, "700 to 1350 nm": 1.8}, "mean_interband_ε2_from_800_to_2500_nm": 102}, "structure": {"cell": {"a": 8.626, "c": 4.007}, "sites": [["Hf", "2a", 0, 0, 0], ["Al", "8h", 0.3313, 0.3313, 0], ["Al", "8i", 0.3357, 0, 0]], "relaxed_in": "r²SCAN", "starting_structure": "a calculated one from the Alexandria database"}, "ground_state": {"method": "r²SCAN", "program": "dft", "energy_above_hull_meV_per_atom": 102, "magnetic_order": "none"}, "notes_on_the_results": {"notes": ["The free electrons' plasma energy is 5.79 eV (6.0 across c and 5.3 along c). The plasmon is given for light polarised across c, where the crystal conducts best. With the transitions between bands, the lowest plasmon lies at 16.36 eV, where that polarisation's ε₁ rises through zero and ε₂, with the free electrons' part, is 0.13.", "For light polarised across c, the ε₂ of the transitions between bands is already over 1 at 0.3 eV, the lowest energy that is looked at, so no onset is given. A clear window, in which it stays under 1 just above the plasmon, is looked for only where the plasmon lies under 5 eV.", "At 633 nm, depending on the polarisation, it reflects 77% across c and 71% along c, a contrast of 6 points.", "The absorption of a small sphere of it in water has no strong, clear peak between 0.5 and 5 eV, but rises to 43 μm² per μm³ by 5 eV. The sphere's plasmon needs ε₁ near −3.5 and a small ε₂."]}, "run_times": {"this_property": ["r²SCAN single point with independent-particle optics (9 atoms, 375 k-points, 78 bands, k·p interpolation between the k-points): 56 s on 4 vCPUs (Intel Xeon)."]}}